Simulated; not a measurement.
{"formula": "Cs2NiCrSe4", "space_group": "C2/c", "property": "orbital make-up of the electronic states", "method": {"name": "r²SCAN+rVV10, with Löwdin's projections of the states", "program": "our DFT code", "known_error": "In our tests on 61 crystals, our DFT code and VASP agreed within 0.05 eV on a centre and 1 point on a share nine times in ten, but another choice of orbitals often changes a share by 10 to 60% of itself, and typically moves a centre by 0.1 eV, or by 0.3 for an early metal's d and 0.7 for a metal's p."}, "notes": ["Our DFT code projects the states on free atoms' orbitals, made orthogonal by Löwdin's method, and our own script averages over energy, so counts and shares are approximate.", "A shell's centre is the mean energy of the middle 80% of its filled states, over all its element's atoms, and its marks are the means around their 10% and 90% points. Its count includes its share of the bonds, so a formally empty shell has one too.", "Energies are from the valence-band top, and states are counted down to −12 eV, or −17 for Cs 5p, Cr 3d and Se 4p. A shell may have gaps between its marks, so its centre is a mean and needn't be a level. Weight in a distant band can pull a mark far out, and the centre too.", "The shares of the highest filled and the lowest empty state are means over any states that are degenerate with them. Those within 0.3 eV can differ, since a flatter band nearby can outweigh that state.", "The rest of the states lies in shells that aren't named, such as most elements' outer s, or in no orbital, as between the atoms. Most metals' empty p shells aren't projected on, so their neighbours' counts and shares take in part of that weight.", "The empty d shell of Cs isn't projected on, so the other atoms' shares take in part of that weight.", "These states are calculated without spin–orbit coupling, which would split Cs 5p and Se 4p.", "The remaining notes are on the crystal's structure and ground state.", "r²SCAN's large moments can open a gap in a chalcogenide or pnictide of Fe, Co or Ni that is really a metal, as FeSe is, though a real gap may also be over twice as wide.", "r²SCAN+rVV10 can choose the wrong magnetic order, or give one to a crystal that really has none."], "values": {"filled_shells": {"Cs 5p": {"electrons_per_atom": 6.0, "centre_eV": -8.53, "lower_mark_eV": -8.9, "upper_mark_eV": -8.3}, "Ni 3d": {"electrons_per_atom": 8.6, "centre_eV": -2.44, "lower_mark_eV": -4.0, "upper_mark_eV": -0.6}, "Cr 3d": {"electrons_per_atom": 5.0, "centre_eV": -2.45, "lower_mark_eV": -5.0, "upper_mark_eV": -0.6}, "Se 4p": {"electrons_per_atom": 4.7, "centre_eV": -2.58, "lower_mark_eV": -4.2, "upper_mark_eV": -0.6}}, "shares_within_0.3_eV_of_the_valence_band_top_percent": {"Se 4p": 56, "Ni 3d": 20, "Cr 3d": 20, "the rest": 4}, "shares_within_0.3_eV_of_the_conduction_band_bottom_percent": {"Ni 3d": 42, "Se 4p": 33, "Cr 3d": 20, "the rest": 5}, "shares_of_the_highest_filled_state_percent": {"Se 4p": 57, "Cr 3d": 31, "Ni 3d": 9, "the rest": 3}, "shares_of_the_lowest_empty_state_percent": {"Ni 3d": 57, "Se 4p": 27, "Cr 3d": 11, "the rest": 5}}, "structure": {"cell": {"a": 14.713, "b": 5.518, "c": 13.432, "beta": 117.16}, "sites": [["Cs", "8f", 0.1808, 0.2461, 0.0993], ["Ni", "4e", 0, 0.0114, 0.25], ["Cr", "4e", 0, 0.498, 0.25], ["Se", "8f", 0.0576, 0.2556, 0.6535], ["Se", "8f", 0.1329, 0.2576, 0.3724]], "relaxed_in": "r²SCAN+rVV10", "starting_structure": "a calculated one from the Alexandria database"}, "ground_state": {"method": "r²SCAN+rVV10", "program": "our DFT code", "energy_above_hull_meV_per_atom": 61, "magnetic_order": "antiferromagnetic"}, "notes_on_the_results": {"notes": ["The highest energy at which Cs 5p holds most of the states is −8.26 eV, and the next band begins 3.15 eV above that.", "The remaining notes are on the crystal's structure and ground state.", "The crystal's relaxation began in space group Fddd with 16 atoms in the primitive cell, and didn't keep that symmetry."]}, "run_times": {"this_property": ["Our DFT code, r²SCAN+rVV10 single point with density of states (32 atoms, 36 k-points, 240-point k-mesh for the density of states, spin-polarised): 40 min on 32 vCPUs (Intel Xeon).", "Our DFT code, r²SCAN+rVV10 single point with density of states, 2 runs (32 atoms, 96 k-points, 240-point k-mesh for the density of states, spin-polarised): 31 to 86 min each on 16 vCPUs (Intel Xeon).", "Together these used 52 vCPU-hours."]}}